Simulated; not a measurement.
{"formula": "Hf4SnS8", "space_group": "R-3m", "property": "plasma frequency and Fermi velocity", "method": {"name": "r²SCAN", "program": "The DFT code and BoltzTraP2 26.3.1", "known_error": "In our tests on 28 metals, its plasma frequencies missed the measured ones by 13% in the median and were mostly too high, most of all in the magnets Fe and FeSn, at 1.7 and 2.6 times the measured."}, "notes": ["BoltzTraP2 interpolated the bands from 580 irreducible k-points. The sums over the Fermi surface are at 300 K, without spin–orbit coupling. The plasma frequency is Drude's, unscreened. All electrons are taken to have one mean free path λ, which isn't calculated. Correlations that make electrons heavier are left out."], "structure": {"cell": {"a": 7.2, "c": 20.687}, "sites": [["Hf", "3a", 0, 0, 0], ["Hf", "9e", 0.5, 0, 0], ["Sn", "3b", 0, 0, 0.5], ["S", "6c", 0, 0, 0.263], ["S", "18h", 0.1666, 0.8334, 0.0729]], "relaxed_in": "r²SCAN", "starting_structure": "a calculated one from the Alexandria database"}, "values": {"plasma_frequency_eV": 2.81, "rms_fermi_velocity_1e5_m_per_s": 4.48, "resistivity_times_mean_free_path_1e-16_ohm_m2": 28.9, "lowest_plasma_frequency_eV": 0.51, "highest_plasma_frequency_eV": 3.42, "resistivity_times_mean_free_path_along_best_axis_1e-16_ohm_m2": 19.5, "resistivity_times_mean_free_path_along_worst_axis_1e-16_ohm_m2": 881}, "ground_state": {"method": "r²SCAN", "program": "dft", "energy_above_hull_meV_per_atom": 108, "magnetic_order": "none"}, "notes_on_the_results": {"notes": ["The plasma frequency is 3.42 eV in the ab plane and 0.51 along c, with a root mean square of 2.81. On their own k-mesh, these sums have 0.36 states per eV and atom at the Fermi level.", "The resistivity times λ is 19.5 × 10⁻¹⁶ Ω m² in the ab plane and 881 along c, with a harmonic mean of 28.9."]}, "run_times": {"this_property": ["r²SCAN single point with band energies, 7 runs (13 atoms, 196 k-points): from 10 s (bands at 32 k-points) to 37 s (bands at 320 k-points) on 16 vCPUs (AMD EPYC), summing to 3.1 min.", "BoltzTraP2, band interpolation and Boltzmann transport, 4 runs (13 atoms): from 3 s (3 bands, 32 irreducible k-points) to 5 s (4 bands, 580 irreducible k-points) on 4 vCPUs (AMD EPYC), summing to 14 s.", "Together these used 51 vCPU-minutes."]}}